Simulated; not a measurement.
{"formula": "SrMgAg", "space_group": "P-62m", "property": "electric field gradients and quadrupole couplings", "method": {"name": "r²SCAN", "program": "dft", "known_error": "In our tests on 74 crystals, 83 quadrupole couplings of various elements lay typically 10% from the measured ones, and within 25% four times in five, though small ones can be far off."}, "notes": ["The gradients are for atoms at rest. Vzz is the tensor's principal value of largest size. A coupling is the size of eQVzz/h, for the isotope's tabulated quadrupole moment Q (Stone, IAEA, INDC(NDS)-0833, 2021). A site's number counts its element's sites in the structure's order."], "caution": "Some of these results are doubtful; see the notes after them.", "structure": {"cell": {"a": 8.023, "c": 4.527}, "sites": [["Sr", "3f", 0.4136, 0, 0], ["Mg", "3g", 0.7667, 0, 0.5], ["Ag", "1a", 0, 0, 0], ["Ag", "2d", "1/3", "2/3", 0.5]], "relaxed_in": "r²SCAN", "starting_structure": "a calculated one from the Alexandria database"}, "values": {"sites": {"Sr": {"Vzz_1e21_V_per_m2": -1.64, "asymmetry": 0.95, "isotope": "87Sr", "quadrupole_coupling_size_MHz": 12.1, "highest_NQR_line_MHz": 1.86}, "Mg": {"Vzz_1e21_V_per_m2": 0.53, "asymmetry": 0.84, "Vzz_axis": "at right angles to c", "isotope": "25Mg", "quadrupole_coupling_size_MHz": 2.54, "highest_NQR_line_MHz": 0.691}, "Ag1": {"Vzz_1e21_V_per_m2": -2.78, "asymmetry": 0.0}, "Ag2": {"Vzz_1e21_V_per_m2": 8.0, "asymmetry": 0.0}}}, "ground_state": {"method": "r²SCAN", "program": "dft", "energy_above_hull_meV_per_atom": 10, "magnetic_order": "none"}, "notes_on_the_results": {"notes": ["At Mg, a coarser mesh of k-points changes the gradient by 5%.", "At Sr, Ag1 and Ag2, a coarser mesh of k-points may change the gradient by up to a quarter, or by 0.04 × 10²¹ V/m² where it is small.", "Where the asymmetry is near 1, Vzz's sign and axis say little.", "The remaining notes are on the crystal's structure and ground state.", "The crystal lies 10 meV per atom above another structure of this formula, one from OQMD in space group Pnma."]}, "run_times": {"this_property": ["r²SCAN single point with electric field gradients (9 atoms, 1,800 k-points): 21 s on 16 vCPUs (AMD EPYC).", "r²SCAN single point with electric field gradients (9 atoms, 896 k-points): 41 s on 4 vCPUs (AMD EPYC).", "Together these used 8.3 vCPU-minutes."]}}